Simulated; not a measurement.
{"formula": "HgRuBr2F4", "space_group": "C2/m", "property": "refractive index and optical absorption", "method": {"name": "r²SCAN+rVV10 by independent particles, moved to HSE06's gap, without excitons, local fields, phonons or spin–orbit coupling", "program": "dft", "known_error": "We have no test on magnets, and in our tests on 54 other crystals with direct gaps over 1.2 eV, it missed the refractive index measured below the gap by 3% on average."}, "notes": ["Spin–orbit coupling, which is left out, may change the gap and this spectrum.", "The onsets share the error of HSE06's gap. In our one test on a magnet of a 4d or 5d metal HSE06's gap was about 2 eV wider than the measured one, and in 44 magnetic insulators of 3d metals it missed by 0.7 eV on average.", "The remaining notes are on the crystal's structure and ground state.", "Without a U, the gap in r²SCAN+rVV10 of a compound with moments on an open d shell can be several times too narrow.", "The magnetic orders were compared without spin–orbit coupling, which is strong on Ru, and can change which is lowest.", "r²SCAN+rVV10 can choose the wrong magnetic order, or give one to a crystal that really has none."], "caution": "Some of these results are doubtful; see the notes after them.", "structure": {"cell": {"a": 8.998, "b": 7.194, "c": 4.931, "beta": 117.8}, "sites": [["Hg", "2a", 0, 0, 0], ["Ru", "2d", 0, 0.5, 0.5], ["Br", "4i", 0.2342, 0, 0.5354], ["F", "8j", 0.083, 0.3087, 0.8036]], "relaxed_in": "r²SCAN+rVV10", "starting_structure": "a calculated one, made by putting other elements into a structure from the Materials Project or the Crystallography Open Database and relaxing it with the learned potential PET-OMat"}, "values": {"refractive_index_at_long_wavelengths": 2.09, "electronic_permittivity": 4.38, "refractive_index_at_589_nm": 2.2, "refractive_index_at_589_nm_by_polarisation": {"along b": 1.95, "along c": 2.14, "perpendicular to the bc plane": 2.48}, "birefringence_at_long_wavelengths": 0.434, "birefringence_at_589_nm": 0.531, "abbe_number": null, "onset_of_direct_absorption_at_1_per_μm_eV": 2.4, "onset_above_band_gap_eV": 0.06, "onset_of_direct_absorption_at_10_per_μm_eV": 3.14, "direct_absorption_at_589_nm_per_μm": 0, "efficiency_of_an_ideal_solar_cell_0.5_μm_thick_by_direct_absorption_percent": 7.6}, "ground_state": {"method": "r²SCAN+rVV10", "program": "dft", "energy_above_hull_meV_per_atom": 4, "magnetic_order": "antiferromagnetic"}, "notes_on_the_results": {"notes": ["Every transition is moved up by 1.54 eV, which makes the least direct gap 2.38 eV, as in HSE06. The band gap in HSE06 is 2.33 eV, and without phonons nothing is absorbed between the two.", "The transition across r²SCAN+rVV10's least direct gap is forbidden or nearly so: its Kane energy 2|p|²/m is under 0.01 eV. No transition at that point up to 3.0 eV higher has a mean Kane energy of 1 eV.", "The polarisations' onsets lie close together: their spread, from where one reaches 1 per μm to where all do, is 0.04 eV.", "Up to 9 eV, the mean ε₂, smoothed by 0.1 eV, has peaks of 1.3 at 3.2 eV, 2.3 at 4.1 eV, 5.5 at 5.8 eV and 5.5 at 6.7 eV.", "The mean index rises by 0.0734 from 656 to 486 nm, for an Abbe number of 16.3, which doesn't count, since the crystal absorbs at or near those wavelengths.", "Sunlight (AM1.5G) offers 8.4 mA/cm² above the band gap of 2.33 eV, of which a film 500 nm thick on a mirror, with no reflection at its front, absorbs 4.1. With only the radiative loss of a perfect absorber with that gap, a film's efficiency would be 7.6%. That is as uncertain as the absorption near the edge.", "The shift exceeds the gap that it corrects, so the strength of the absorption near the edge is uncertain. Where that absorption is strong, the index is uncertain too, even at long wavelengths. In a magnet one shift for all transitions is crude, and those within an ion's own shell, which colour many such crystals, are missing. If p, d or f levels of Hg form a band edge, spin–orbit coupling mixes them, which can brighten a weak or forbidden transition, though not one that parity forbids.", "The remaining notes are on the crystal's structure and ground state.", "The crystal's relaxation began in space group P-1 with 8 atoms in the primitive cell, and ended within 0.03 Å of the higher symmetry of space group C2/m.", "The crystal's strongest bonds, judged by their lengths, formed layers before its relaxation, and now form a three-dimensional network."]}, "run_times": {"this_property": ["HSE06 single point with band energies (16 atoms, 36 k-points, bands at 9 k-points, spin-polarised): 42 s on 16 vCPUs (AMD EPYC).", "r²SCAN+rVV10 single point with independent-particle optics, 2 runs (16 atoms, 144 k-points, spin-polarised): 58 s (1 k-point for the optics, 32 empty bands) and 11 min (67 empty bands, k·p interpolation between the k-points) on 16 vCPUs (AMD EPYC).", "Together these used 3.4 vCPU-hours."]}}